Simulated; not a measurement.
{"formula": "Sr3Al2As4", "space_group": "Pnnm", "property": "Bader charges", "method": {"name": "r²SCAN+rVV10, with Bader's analysis of the density", "program": "our DFT code", "known_error": "In our tests on over 100 crystals, our DFT code's and VASP's mean charges of an element differed by 0.01 e in the median, and by about 0.3 e at most, in perchlorates, where our DFT code's match a calculation with all the electrons."}, "notes": ["A Bader charge is not an oxidation state: in a salt it's usually smaller, and in an alloy it also counts how the atoms share the space.", "Our own script averages the atoms' charges, and gives any maximum of the density on a bond between two like atoms of a non-metal or metalloid to those atoms."], "caution": "The crystal's structure or ground state is in some doubt; see the notes after the results.", "values": {"mean_charges_e": {"Sr": 1.43, "Al": 1.96, "As": -2.05}, "mean_basin_volumes_Å3": {"Sr": 20.0, "Al": 8.4, "As": 41.3}}, "structure": {"cell": {"a": 7.084, "b": 16.2, "c": 4.217}, "sites": [["Sr", "2a", 0, 0, 0], ["Sr", "4g", 0.2983, 0.2027, 0], ["Al", "4g", 0.1204, 0.4203, 0], ["As", "4g", 0.2253, 0.5659, 0], ["As", "4g", 0.2644, 0.8426, 0]], "relaxed_in": "r²SCAN+rVV10", "starting_structure": "a calculated one from the Alexandria database"}, "ground_state": {"method": "r²SCAN+rVV10", "program": "our DFT code", "energy_above_hull_meV_per_atom": 23, "magnetic_order": "none"}, "notes_on_the_results": {"notes": ["The remaining notes are on the crystal's structure and ground state.", "The crystal lies 23 meV per atom above another structure of this formula, one from the Materials Project in space group C2/c.", "At its size, the gap in r²SCAN+rVV10 is typically 20 to 40% too narrow, by our tests, and can be under half the real one."]}, "run_times": {"this_property": ["Our DFT code, r²SCAN+rVV10 single point with Bader charges (18 atoms, 84 k-points): 17 s on 16 vCPUs (AMD EPYC)."]}}